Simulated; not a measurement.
{"material": "amorphous Lu₀.₇Si₀.₃O₁.₆₅ on GaN", "family": "amorphous insulators on GaN and silicon carbide", "design": {"channel": "GaN", "host": "Lu", "guest": "Si", "share": 0.3, "nitrogen": 0}, "what": "one cell of amorphous Lu₀.₇Si₀.₃O₁.₆₅", "formula": "Lu28O66Si12", "method": "Quenched from the melt with the learned potential PET-MAD, which also gave the vibrations, and relaxed with its cell in r²SCAN (our DFT code). The gap with vibrations is from one snapshot, so its difference from the gap at rest is noisy. A gap is at Γ. It passes over one filled level for every 20 anions, and up to as many empty ones that are spread over fewer than ten atoms. The optical permittivity is from r²SCAN in VASP.", "check_against_measurements": {"summary": "Barriers for holes were compared with 18 photoemission values from three groups, mostly of simple oxides on GaN. A change of insulator within one group's values was 0.63 eV off, against 1.03 eV for predicting no change, but among the metal oxides alone it was hardly better than predicting no change. Barriers for electrons failed the same check (1.6 eV off, no better than no change), and oxynitrides, the interface's own dipole and the other properties are unchecked.", "properties": {"barrier for holes": {"bar": "missed, with an error in a change of 0.63 eV, where 0.5 was allowed and predicting no change gives 1.03", "least_change_taken_as_resolved": "0.65 eV"}}, "failed": {"barrier for electrons": "an error in a change of 1.63 eV, against a bar of 0.50 and 1.60 for predicting no change"}}, "known_limit": "Against 12 measured cases on GaN and SiC, ten of this method's conduction edges were within about 0.8 eV, as often high as low. MgO's was about 3 eV too low, and that of an oxide of Al and Ti 1.5 eV too high. So a change in the barrier for electrons between insulators was no better than predicting none.", "caveats": ["By our own rule, a cell is partly crystallised if its cations' strongest Bragg peak is over half a perfect crystal's. Glassy ones have 0.15 to 0.4 of it, and some lie between.", "The hybrid's gaps of these glasses can miss those of real films by about 2 eV either way. Silica's is 9.9 eV against a measured 8.9 (Afanas'ev and Stesmans, 2000), and MgO's barriers on GaN are 2.3 eV for holes and 0.1 for electrons, against a measured 1.2 and 2.8 (Supardan and colleagues, 2019)."], "quench_ps": 14.1, "partly_crystallised": false, "density_g_cm3": 7.511, "optical_permittivity_zz": 3.286, "gap_ev": {"r2scan": 4.382, "hse06": 5.561, "dielectric_dependent_pbe0": 6.826, "dielectric_dependent_pbe0_with_vibrations": 6.661}, "cations": {"Lu": {"anions_around": 6.5, "median_bond_angstrom": 2.267}, "Si": {"anions_around": 4.0, "median_bond_angstrom": 1.624}}, "largest_force_left_ev_angstrom": 0.053, "structure_from_learned_potential": {"lattice_angstrom": [[11.177, 0.0, 0.0], [0.0, 11.177, 0.0], [0.0, 0.0, 11.177]], "sites_fractional": [["O", 0.186, 0.9551, 0.6482], ["Si", 0.0466, 0.9889, 0.6233], ["O", 0.4365, 0.0421, 0.3235], ["O", 0.8391, 0.325, 0.939], ["Lu", 0.3956, 0.0044, 0.9449], ["Lu", 0.1602, 0.2575, 0.5514], ["Lu", 0.3315, 0.0018, 0.511], ["Lu", 0.1778, 0.848, 0.1289], ["Lu", 0.242, 0.667, 0.4385], ["Lu", 0.7814, 0.5034, 0.1952], ["O", 0.6102, 0.8158, 0.0565], ["O", 0.7074, 0.6667, 0.7945], ["O", 0.1582, 0.7994, 0.3134], ["O", 0.1976, 0.111, 0.4111], ["O", 0.9492, 0.5927, 0.1397], ["O", 0.3171, 0.8522, 0.8529], ["O", 0.4864, 0.0862, 0.7808], ["Lu", 0.36, 0.4329, 0.6631], ["O", 0.1266, 0.0273, 0.1897], ["O", 0.0559, 0.2375, 0.8989], ["O", 0.0211, 0.6877, 0.7706], ["O", 0.0227, 0.1305, 0.6024], ["O", 0.0596, 0.658, 0.5049], ["Lu", 0.0268, 0.0155, 0.3476], ["O", 0.2573, 0.5962, 0.6287], ["O", 0.5567, 0.0346, 0.0823], ["O", 0.9023, 0.158, 0.3348], ["O", 0.5367, 0.8103, 0.7084], ["O", 0.6883, 0.2162, 0.2402], ["O", 0.6591, 0.397, 0.8061], ["O", 0.8282, 0.7577, 0.426], ["O", 0.2476, 0.4772, 0.0475], ["Lu", 0.5646, 0.5378, 0.8996], ["Si", 0.8349, 0.2084, 0.2176], ["Si", 0.7254, 0.2792, 0.8613], ["Si", 0.8826, 0.4699, 0.4879], ["O", 0.2813, 0.3829, 0.4781], ["O", 0.0003, 0.9166, 0.5061], ["O", 0.9375, 0.3775, 0.7366], ["Si", 0.7267, 0.7335, 0.0704], ["O", 0.5071, 0.3803, 0.5224], ["Lu", 0.0011, 0.6796, 0.3181], ["Si", 0.9681, 0.3504, 0.8739], ["O", 0.0249, 0.4655, 0.9429], ["O", 0.5947, 0.5276, 0.2579], ["O", 0.5283, 0.0046, 0.5368], ["O", 0.8791, 0.5249, 0.3564], ["Lu", 0.6647, 0.5026, 0.6306], ["Lu", 0.6209, 0.0996, 0.3904], ["O", 0.5143, 0.4198, 0.0445], ["Si", 0.3726, 0.1729, 0.7567], ["Lu", 0.5656, 0.8191, 0.5103], ["Lu", 0.0704, 0.5262, 0.6628], ["O", 0.7351, 0.8472, 0.6303], ["O", 0.8566, 0.1103, 0.1061], ["Lu", 0.9541, 0.6477, 0.9512], ["Si", 0.6734, 0.8008, 0.7564], ["O", 0.4163, 0.3231, 0.2872], ["Lu", 0.4026, 0.493, 0.175], ["O", 0.3354, 0.9423, 0.117], ["O", 0.4989, 0.5572, 0.715], ["Lu", 0.5451, 0.2342, 0.099], ["Si", 0.2733, 0.6185, 0.0014], ["O", 0.7187, 0.5942, 0.0271], ["O", 0.6548, 0.1924, 0.9523], ["O", 0.6105, 0.6225, 0.4888], ["Lu", 0.3732, 0.7198, 0.7237], ["Lu", 0.7224, 0.9934, 0.0088], ["O", 0.3973, 0.3083, 0.8075], ["O", 0.3683, 0.8029, 0.5294], ["Lu", 0.0738, 0.4383, 0.1575], ["O", 0.1487, 0.6958, 0.9871], ["O", 0.347, 0.6735, 0.1149], ["Lu", 0.915, 0.7645, 0.6011], ["Lu", 0.1284, 0.8533, 0.8233], ["Si", 0.792, 0.8315, 0.3099], ["Lu", 0.8637, 0.2376, 0.5972], ["Lu", 0.4953, 0.8928, 0.2014], ["Lu", 0.2828, 0.1321, 0.2255], ["O", 0.1828, 0.3731, 0.7087], ["O", 0.3622, 0.6017, 0.8886], ["O", 0.7629, 0.1894, 0.7536], ["O", 0.8606, 0.5676, 0.5961], ["Lu", 0.6496, 0.0434, 0.6844], ["O", 0.0028, 0.3882, 0.5132], ["O", 0.149, 0.2584, 0.1233], ["Lu", 0.0377, 0.1085, 0.0412], ["O", 0.3304, 0.1725, 0.6179], ["O", 0.4087, 0.5413, 0.3784], ["O", 0.5057, 0.7449, 0.3284], ["O", 0.6781, 0.924, 0.3261], ["Lu", 0.2438, 0.2962, 0.9446], ["O", 0.0813, 0.9364, 0.9796], ["O", 0.7681, 0.3814, 0.5111], ["O", 0.3682, 0.1883, 0.0555], ["O", 0.7489, 0.7219, 0.2169], ["Si", 0.5434, 0.6103, 0.363], ["O", 0.8367, 0.8014, 0.0064], ["O", 0.6911, 0.9214, 0.838], ["Si", 0.4101, 0.3904, 0.4167], ["O", 0.7375, 0.1152, 0.5321], ["O", 0.9709, 0.9269, 0.7292], ["O", 0.1525, 0.549, 0.2895], ["O", 0.2708, 0.1214, 0.8491], ["O", 0.8867, 0.341, 0.1824], ["O", 0.9153, 0.8808, 0.2544]]}, "structure_after_r2scan": {"lattice_angstrom": [[11.209, 0.382, -0.225], [0.382, 10.952, -0.183], [-0.225, -0.183, 11.352]], "sites_fractional": [["O", 0.1969, 0.9497, 0.6378], ["Si", 0.0596, 0.9997, 0.6146], ["O", 0.4313, 0.0417, 0.3271], ["O", 0.8664, 0.275, 0.9347], ["Lu", 0.4089, 0.992, 0.9494], ["Lu", 0.1617, 0.2656, 0.5429], ["Lu", 0.3408, 0.0015, 0.5044], ["Lu", 0.1839, 0.8484, 0.117], ["Lu", 0.258, 0.6817, 0.4501], ["Lu", 0.7803, 0.5117, 0.2021], ["O", 0.569, 0.793, 0.0442], ["O", 0.7589, 0.6728, 0.8112], ["O", 0.1713, 0.7954, 0.3017], ["O", 0.1937, 0.1125, 0.4051], ["O", 0.9436, 0.6003, 0.135], ["O", 0.3187, 0.8435, 0.8578], ["O", 0.4941, 0.0689, 0.7822], ["Lu", 0.3602, 0.4356, 0.6773], ["O", 0.1186, 0.0304, 0.18], ["O", 0.0734, 0.2438, 0.8767], ["O", 0.0154, 0.7027, 0.7619], ["O", 0.0342, 0.1465, 0.6049], ["O", 0.0699, 0.6714, 0.4927], ["Lu", 0.0261, 0.0168, 0.3353], ["O", 0.2638, 0.609, 0.6288], ["O", 0.5564, 0.0321, 0.0862], ["O", 0.9019, 0.1733, 0.3538], ["O", 0.5608, 0.7908, 0.7254], ["O", 0.6865, 0.2221, 0.2436], ["O", 0.6745, 0.4062, 0.8456], ["O", 0.771, 0.7949, 0.4395], ["O", 0.2244, 0.4768, 0.0282], ["Lu", 0.541, 0.5273, 0.9258], ["Si", 0.8323, 0.2129, 0.2314], ["Si", 0.7316, 0.27, 0.8731], ["Si", 0.8835, 0.4849, 0.4869], ["O", 0.302, 0.3798, 0.4918], ["O", 0.005, 0.9317, 0.4966], ["O", 0.9049, 0.3822, 0.7327], ["Si", 0.6991, 0.7291, 0.0724], ["O", 0.5267, 0.2973, 0.465], ["Lu", 0.0213, 0.6752, 0.3029], ["Si", 0.9643, 0.3464, 0.8593], ["O", 0.9922, 0.4698, 0.9361], ["O", 0.6109, 0.5087, 0.2771], ["O", 0.5368, 0.9964, 0.535], ["O", 0.8826, 0.5466, 0.3603], ["Lu", 0.7062, 0.5163, 0.6776], ["Lu", 0.6072, 0.12, 0.3989], ["O", 0.4772, 0.4215, 0.0559], ["Si", 0.377, 0.1593, 0.7568], ["Lu", 0.5883, 0.8047, 0.5249], ["Lu", 0.0782, 0.5487, 0.6504], ["O", 0.746, 0.8527, 0.6536], ["O", 0.8658, 0.104, 0.1297], ["Lu", 0.9342, 0.661, 0.9375], ["Si", 0.6961, 0.8054, 0.7774], ["O", 0.3841, 0.3159, 0.2708], ["Lu", 0.3521, 0.5004, 0.1867], ["O", 0.3371, 0.9431, 0.1179], ["O", 0.5146, 0.546, 0.7295], ["Lu", 0.5367, 0.2388, 0.1059], ["Si", 0.256, 0.6124, 0.9805], ["O", 0.7011, 0.5849, 0.0338], ["O", 0.6626, 0.1955, 0.9667], ["O", 0.6089, 0.6012, 0.5114], ["Lu", 0.3888, 0.7239, 0.7244], ["Lu", 0.728, 0.0006, 0.0326], ["O", 0.4, 0.2984, 0.8087], ["O", 0.3813, 0.801, 0.5385], ["Lu", 0.062, 0.436, 0.1322], ["O", 0.133, 0.701, 0.9693], ["O", 0.3281, 0.6717, 0.0945], ["Lu", 0.9178, 0.7888, 0.5867], ["Lu", 0.1279, 0.8563, 0.8188], ["Si", 0.7779, 0.8387, 0.3072], ["Lu", 0.8571, 0.2352, 0.5873], ["Lu", 0.5014, 0.8907, 0.211], ["Lu", 0.2785, 0.1283, 0.2174], ["O", 0.1828, 0.3887, 0.7033], ["O", 0.3408, 0.5841, 0.8694], ["O", 0.748, 0.1985, 0.747], ["O", 0.8725, 0.5911, 0.5926], ["Lu", 0.6568, 0.043, 0.6851], ["O", 0.0094, 0.4025, 0.5114], ["O", 0.1452, 0.2559, 0.1072], ["Lu", 0.0256, 0.124, 0.0286], ["O", 0.331, 0.1653, 0.62], ["O", 0.4173, 0.5258, 0.3857], ["O", 0.5129, 0.7339, 0.3422], ["O", 0.6821, 0.9532, 0.2806], ["Lu", 0.2504, 0.2887, 0.9399], ["O", 0.0703, 0.9434, 0.9708], ["O", 0.7747, 0.401, 0.5172], ["O", 0.3674, 0.1786, 0.0536], ["O", 0.7274, 0.7265, 0.2178], ["Si", 0.5513, 0.5921, 0.3785], ["O", 0.8073, 0.8025, 0.0249], ["O", 0.7014, 0.9319, 0.8551], ["Si", 0.4126, 0.3665, 0.4056], ["O", 0.7393, 0.1065, 0.5316], ["O", 0.9807, 0.9452, 0.7144], ["O", 0.1699, 0.5327, 0.2628], ["O", 0.2803, 0.1103, 0.8438], ["O", 0.8835, 0.3399, 0.1856], ["O", 0.915, 0.8565, 0.2756]]}, "run_times": ["r²SCAN and HSE06 on the channel's crystal in our DFT code (4 atoms): 11 s on 16 vCPUs (Intel Xeon).", "melt, quench and vibrations of the glass with PET-MAD, 6 runs (106 atoms): 915 to 2,769 s each on 4 vCPUs (AMD EPYC, Intel Xeon).", "r²SCAN relaxation of the glass in our DFT code, 6 runs (106 atoms): 252 to 762 s each on 16 vCPUs (AMD EPYC, Intel Xeon).", "levels of the glass in our DFT code, once with HSE06 and twice with dielectric-dependent PBE0, 6 runs (106 atoms): 599 to 794 s each on 16 vCPUs (Intel Xeon).", "melt and quench of the insulator on the channel with PET-MAD, 10 runs (283 atoms): 1,210 to 1,611 s each on 16 vCPUs (AMD EPYC).", "r²SCAN relaxation of the stack in our DFT code, 10 runs (373 atoms): 487 to 1,482 s each on 16 vCPUs (AMD EPYC, Intel Xeon)."]}